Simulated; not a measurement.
{"formula": "Nb2Pd3Se8", "space_group": "Pbam", "property": "point defect", "of": {"defect": "interstitial Se"}, "method": {"name": "HSE06 supercell at one k-point, with the atoms held where r²SCAN left them after a search in PBEsol, and corrected for its size", "program": "VASP 6.6.1, with our DFT code for the band gap and the permittivities, and pydefect 0.10.1 for the correction"}, "notes": ["Charges from +2 to −2 were calculated, in a supercell of 78 atoms whose images lie 10.8 Å apart. There, at one mean-value k-point, away from Γ, VASP relaxed 19 defect structures with PBEsol, and then, with r²SCAN, the best at each charge that the defect held. A relaxation stops, often at its first step in the second functional, once it is predicted to gain under 4 meV more in the first or 8 meV in the second, and that gain is counted. One that runs out of steps may have up to 50 meV left. The size correction (after Kumagai and Oba) uses a static permittivity of 12.9 to 19.2 by axis.", "Only its likeliest places were calculated, so a lower one may have been missed. Only the nearest neighbours are listed, so longer bonds may be left out."], "values": {"host_band_gap_eV": 1.01, "stable_charges": [0], "further_charges_may_be_stable": true, "transition_levels": []}, "structure": {"cell": {"a": 11.029, "b": 15.384, "c": 3.592}, "sites": [["Pd", "2a", 0, 0, 0], ["Pd", "4g", 0.1398, 0.2776, 0], ["Nb", "4h", 0.2, 0.8776, 0.5], ["Se", "4g", 0.0316, 0.8427, 0], ["Se", "4g", 0.2227, 0.0011, 0], ["Se", "4h", 0.0672, 0.3756, 0.5], ["Se", "4h", 0.2341, 0.7131, 0.5]], "relaxed_in": "r²SCAN", "starting_structure": "a calculated one from the Materials Project"}, "ground_state": {"method": "r²SCAN", "program": "our DFT code", "energy_above_hull_meV_per_atom": 0, "magnetic_order": "none"}, "notes_on_the_results": {"notes": ["VASP then ran HSE06 on three of the defect's structures and on the perfect cell, with the atoms held. Those are the states that were stable in r²SCAN or might become so, and the hybrid hasn't tested any other charge. The valence-band top is the perfect cell's highest level, moved by r²SCAN's step from its k-point to the true top, and the gap of 1.0 eV is HSE06's by our DFT code.", "The study in r²SCAN has these doubts. At a charge of +2, but for the move of the valence-band top to HSE06's, holes are bound hardly more deeply than in the perfect crystal, if at all, and may lie on the host. So that charge isn't counted. The charge +1 came out stable among r²SCAN's own states, so the level that skips it may be false. Whether a charge more positive than 0 is stable isn't known, since that turns on an energy that this method can't give. The hybrid ran only on its structures, so a level beside a charge of +2 isn't settled here either.", "The defect is neutral at every Fermi level, with no level found in the gap. No positive state was found to be stable in the gap (though the crossing (+2/0) lies only 0.05 eV inside the valence band). No negative state was found to be stable in the gap.", "Counting from the valence-band top, the study from r²SCAN's energies, in the same gap, has (+2/0) at 0.05 eV. Not all of that study's levels are settled.", "At a charge of 0, it has 2 Se at 2.32 to 2.82 Å and 1 Pd at 2.42 Å, and one Se atom has moved 0.9 Å away from it.", "The remaining notes are on the crystal's structure and ground state.", "At its size, the gap in r²SCAN is typically 20 to 40% too narrow, by our tests, and can be under half the real one."], "on_the_method": {"known_error": "This sort of defect wasn't checked systematically, but donors' levels deeper than 0.1 eV were 0.3 eV from measured ones on average, and anion vacancies' 0.5 eV."}}, "run_times": {"this_property": ["Our DFT code, r²SCAN single point (26 atoms, 20 k-points): 37 s on 4 vCPUs (Intel Xeon).", "Our DFT code, HSE06 single point with band energies (26 atoms, 24 k-points, bands at 4 k-points): 7.4 min on 32 vCPUs (Intel Xeon).", "Our DFT code, HSE06 single point (26 atoms, 24 k-points): 7.0 min on 32 vCPUs (Intel Xeon).", "Our DFT code, r²SCAN single point with band energies (26 atoms, 32 k-points, bands at 4 k-points): 84 s on 4 vCPUs (Intel Xeon).", "Our DFT code, r²SCAN DFPT Γ-point phonons, permittivity and Born charges with their ground state (26 atoms, 72 k-points, further k-points of its own for the field's response): 11 min on 16 vCPUs (Intel Xeon).", "pydefect, finite-size charge corrections, 19 runs: 2 to 3 s each on 4 vCPUs, summing to 40 s.", "Its runs, timed or not, include those on the perfect crystal, and the semilocal search for the defect's structures."]}}